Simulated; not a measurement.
{"material": "amorphous SiO₂/largely crystalline HfO₂ with an oxide layer of 50% Gd and 50% Ge", "family": "dipole layers between amorphous silica and largely crystalline hafnia", "design": {"dopant": "Ge", "codopant": "Gd", "share": 50}, "added_cations_1e14_per_cm2": {"Gd": 3.63, "Ge": 3.63}, "method": "Learned potentials made this structure. NEP89 quenched the two films, and PET-MAD relaxed them, and then, with every mass set to 25 u, melted the middle of the stack at 5000 K, held it at 3200 K for 4.5 ps, cooled it to 1400 K in 9 ps and then to 100 K, and relaxed it. r²SCAN in VASP at 420 eV (PAW, Γ point, dipole correction) then relaxed it for up to 12 steps, towards 0.12 eV/Å. Atoms tagged 0 stayed where the potentials put them, and those tagged 2 moved as one body. A threshold shift is the vacuum step of a blank, which is the same stack with a layer of HfO₂, less this stack's. The learned potential is poor for open 4f shells, so it melted Y in place of Gd, and only the DFT relaxation tells the two apart. There Gd is trivalent, with its 4f electrons held in the core, so their levels are left out of the gap. Our DFT code has no PAW file of Eu, Gd or Yb with 4f in the core, so VASP calculated these cells. The undoped ones are our DFT code's.", "check_against_measurements": "This method missed its check: for six elements, differences between mean shifts were 0.32 V off, where 0.25 was allowed and predicting no change gives 0.44. That supports a large change's direction, and not its size. The other quantities are unchecked. Measured with Gd alone, in other stacks: about −0.35 V from a cap of unknown dose, though +0.11 V without the gate's silicon overlayer (Caraveo-Frescas et al., Applied Physics Letters, 2012). No measured shift was compared for Ge.", "limits": "There is no silicon channel, gate metal or fixed charge, and the layer was put at the interface by hand. The potentials have no explicit long-range electrostatics. PET-MAD's energies favour large dipoles more than r²SCAN's do, so it probably exaggerates differences between layers. The slab's free faces can set its gap. The melt's height is fixed by an assumed volume for each oxide, which the added thickness mostly repeats.", "note": "This is one small glass. Its step scatters from glass to glass by 0.6 to 1.2 V, depending on the layer, so only the mean of many is a prediction. A state's shares are of its weight inside VASP's PAW spheres, and another division would give other shares.", "zero_of_the_shifts": "The blank only adds HfO₂ to HfO₂, which should shift nothing, yet its vacuum step lies 0.26 ± 0.05 V from that of the stack with no layer, for an unknown cause. So the zero of these shifts is unsure by about that much, and those from the blank were mostly more negative than the measured ones.", "threshold_shift_of_all_cells_V": {"mean": -0.28, "standard_error": 0.069, "cells": 125, "mean_from_the_stack_with_no_layer": -0.024}, "r2SCAN": {"vacuum_step_hafnia_less_silica_eV": -0.015, "slab_gap_eV": 3.352, "highest_filled_state_shares": {"O": 0.88, "Si": 0.0, "Hf": 0.12, "Ge": 0.0, "Gd": 0.0}, "lowest_empty_state_shares": {"O": 0.41, "Si": 0.02, "Hf": 0.15, "Ge": 0.37, "Gd": 0.04}, "threshold_shift_V": -0.439, "largest_force_left_eV_per_angstrom": 0.099, "dopants": {"Gd": {"effective_coordination_number": 5.1, "oxygen_bond_angstrom": 2.27, "share_of_its_oxygens_on_Si": 0.47, "share_of_its_oxygens_on_Hf": 0.4}, "Ge": {"effective_coordination_number": 4.17, "oxygen_bond_angstrom": 1.796, "share_of_its_oxygens_on_Si": 0.36, "share_of_its_oxygens_on_Hf": 0.36}}, "Si_O_Si_bridges": 42, "oxygens_on_one_Si": 12, "O_O_bonds": 0}, "structure_from_the_learned_potentials": {"cell_angstrom": [10.5, 10.5, 30.0], "elements": "O O Si Si Si O O O Si O O Si O O Si O Si O Si Si O O O O O Si O Si O O O O Si O Si Si O O Si O O O O Si O O O O O O Si O O Si O O O O O O Si O Si O Si Si O O O Si Si O O O O O O O Hf O O Hf O Hf O Hf Hf O Hf O Hf Hf O O Hf O O O Hf O O O O O O Hf O O Hf O O Hf O O Hf O Hf O Hf O Hf Hf Hf O Hf O Hf O O O Hf O O O O O O O O O Hf O O Hf Ge Ge O O Gd Ge O Gd O O O O O O O O O Gd O Gd Ge O", "tags": "1110001110011001101110100001111000000010001001111010111100111110101110002211112111212211122112112221222112211121111121111221221112121211221111121111111111111111111111", "positions_angstrom": [[6.538, 8.81, 10.399], [10.308, 1.075, 10.019], [1.532, 6.063, 11.593], [5.177, 0.056, 7.188], [10.236, 8.836, 7.573], [8.065, 0.122, 8.887], [1.104, 2.068, 13.02], [4.142, 8.798, 10.716], [5.021, 2.12, 11.703], [1.141, 4.42, 7.967], [4.697, 5.555, 6.007], [1.995, 2.975, 11.989], [5.152, 3.05, 10.398], [2.021, 5.082, 5.602], [1.091, 3.98, 6.401], [7.599, 6.978, 19.195], [0.352, 7.653, 13.755], [6.965, 6.523, 7.15], [9.323, 10.304, 9.886], [4.892, 4.535, 9.807], [1.21, 6.13, 9.989], [5.476, 10.496, 8.751], [8.221, 7.042, 9.496], [4.266, 1.364, 6.788], [8.49, 2.088, 7.158], [3.159, 6.142, 6.133], [2.283, 10.496, 5.817], [5.325, 9.836, 10.227], [1.787, 4.56, 12.178], [1.737, 2.664, 10.421], [5.7, 5.554, 10.774], [9.384, 10.019, 6.778], [2.674, 8.983, 6.331], [4.204, 9.258, 6.908], [2.622, 1.268, 6.801], [8.585, 3.684, 6.814], [8.774, 4.814, 7.994], [2.877, 6.382, 7.72], [1.474, 1.14, 9.873], [6.706, 0.15, 6.581], [2.934, 7.616, 5.449], [1.292, 8.655, 7.162], [8.361, 3.308, 14.182], [8.154, 0.487, 7.309], [1.854, 2.555, 6.222], [8.836, 9.364, 11.137], [3.31, 4.8, 9.663], [6.141, 2.45, 12.819], [3.523, 2.367, 12.358], [9.471, 7.399, 7.381], [3.465, 1.005, 16.481], [7.084, 4.106, 6.223], [7.751, 6.994, 11.931], [6.792, 3.5, 13.862], [5.225, 0.572, 11.292], [5.343, 7.182, 12.688], [10.009, 3.853, 5.968], [5.543, 4.683, 8.371], [2.84, 6.938, 11.949], [0.296, 6.74, 12.379], [7.913, 8.06, 10.723], [7.321, 3.828, 18.005], [4.061, 7.945, 12.095], [2.164, 1.002, 8.36], [6.401, 6.124, 12.111], [2.068, 5.464, 8.783], [6.736, 4.976, 13.166], [2.105, 0.14, 10.941], [4.164, 2.428, 16.899], [8.352, 6.4, 8.013], [6.032, 5.204, 6.897], [10.206, 9.215, 9.154], [9.334, 3.401, 22.907], [1.828, 10.262, 22.288], [9.843, 1.782, 20.964], [4.811, 3.967, 19.558], [9.35, 7.54, 14.37], [1.14, 6.654, 14.814], [3.271, 8.662, 22.736], [2.686, 8.156, 16.736], [3.977, 10.421, 17.607], [8.642, 8.772, 19.098], [9.913, 8.745, 24.551], [5.646, 3.618, 21.365], [1.859, 1.667, 24.213], [3.04, 1.625, 22.55], [3.123, 8.626, 18.735], [4.989, 5.831, 21.624], [0.511, 3.942, 17.259], [4.088, 3.444, 22.702], [8.646, 1.482, 22.702], [0.553, 0.117, 20.612], [1.897, 6.919, 18.845], [6.77, 4.818, 23.447], [5.902, 0.194, 21.626], [9.528, 0.261, 18.889], [9.725, 7.095, 22.665], [7.172, 7.808, 24.478], [5.896, 6.682, 23.526], [3.966, 6.244, 15.006], [9.839, 10.237, 22.411], [1.464, 3.617, 22.413], [1.94, 8.713, 24.366], [6.838, 2.115, 22.159], [3.901, 9.02, 13.341], [0.585, 6.988, 24.126], [1.682, 6.877, 22.428], [1.879, 1.698, 20.766], [5.912, 7.501, 20.511], [2.361, 5.148, 20.697], [1.851, 5.092, 24.436], [5.856, 0.156, 18.393], [6.684, 1.67, 17.181], [5.99, 3.591, 15.24], [8.377, 2.0, 18.499], [4.651, 1.669, 21.042], [8.679, 5.305, 22.667], [0.983, 9.091, 13.563], [0.807, 3.421, 20.48], [10.283, 8.56, 20.302], [0.991, 6.955, 20.547], [2.982, 5.238, 22.727], [0.471, 3.45, 24.107], [2.716, 8.375, 20.796], [8.341, 8.605, 23.073], [9.855, 1.485, 24.394], [0.219, 10.44, 17.186], [10.075, 5.409, 20.6], [9.728, 8.651, 17.352], [7.338, 10.398, 23.07], [3.421, 5.162, 18.842], [9.875, 5.276, 24.447], [9.639, 5.395, 17.324], [5.356, 8.453, 22.289], [7.389, 6.949, 22.036], [5.018, 9.424, 19.814], [3.901, 6.828, 23.788], [4.267, 0.086, 22.974], [9.649, 10.473, 15.427], [9.733, 3.45, 19.031], [8.436, 5.137, 19.16], [4.5, 6.98, 19.05], [7.558, 4.477, 20.819], [0.647, 10.335, 24.0], [5.048, 9.406, 14.714], [5.452, 6.386, 15.958], [4.013, 0.354, 15.037], [7.169, 6.378, 15.688], [10.045, 2.005, 14.662], [5.785, 3.325, 16.98], [5.376, 8.236, 16.027], [2.316, 0.122, 13.047], [6.639, 9.84, 14.304], [5.088, 5.082, 17.193], [2.259, 5.197, 16.947], [1.853, 1.012, 16.283], [1.838, 3.604, 18.773], [7.41, 9.168, 20.722], [7.218, 9.464, 17.726], [6.982, 1.139, 19.717], [9.937, 2.007, 17.01], [8.104, 8.867, 15.633], [0.25, 3.934, 15.3], [9.125, 5.456, 15.141], [2.481, 6.627, 15.936], [1.541, 10.017, 18.822]]}, "structure_after_r2SCAN": {"cell_angstrom": [10.5, 10.5, 30.0], "elements": "O O Si Si Si O O O Si O O Si O O Si O Si O Si Si O O O O O Si O Si O O O O Si O Si Si O O Si O O O O Si O O O O O O Si O O Si O O O O O O Si O Si O Si Si O O O Si Si O O O O O O O Hf O O Hf O Hf O Hf Hf O Hf O Hf Hf O O Hf O O O Hf O O O O O O Hf O O Hf O O Hf O O Hf O Hf O Hf O Hf Hf Hf O Hf O Hf O O O Hf O O O O O O O O O Hf O O Hf Ge Ge O O Gd Ge O Gd O O O O O O O O O Gd O Gd Ge O", "tags": "1110001110011001101110100001111000000010001001111010111100111110101110002211112111212211122112112221222112211121111121111221221112121211221111121111111111111111111111", "positions_angstrom": [[6.457, 8.865, 10.417], [10.266, 1.083, 9.984], [1.322, 6.225, 11.523], [5.177, 0.056, 7.188], [10.236, 8.836, 7.573], [8.065, 0.122, 8.887], [0.848, 2.286, 12.907], [4.027, 8.867, 10.642], [4.823, 2.175, 11.685], [1.141, 4.42, 7.967], [4.697, 5.555, 6.007], [1.805, 3.132, 11.891], [5.1, 3.08, 10.383], [2.021, 5.082, 5.602], [1.091, 3.98, 6.401], [7.086, 7.296, 19.098], [-0.045, 7.831, 13.592], [6.965, 6.523, 7.15], [9.308, 10.292, 9.887], [4.849, 4.554, 9.79], [1.156, 6.213, 9.894], [5.476, 10.496, 8.751], [8.164, 7.066, 9.485], [4.266, 1.364, 6.788], [8.49, 2.088, 7.158], [3.159, 6.142, 6.133], [2.283, 10.496, 5.817], [5.241, 9.889, 10.233], [1.59, 4.717, 12.078], [1.597, 2.763, 10.323], [5.546, 5.64, 10.753], [9.384, 10.019, 6.778], [2.674, 8.983, 6.331], [4.204, 9.258, 6.908], [2.622, 1.268, 6.801], [8.585, 3.684, 6.814], [8.774, 4.814, 7.994], [2.877, 6.382, 7.72], [1.43, 1.2, 9.852], [6.706, 0.15, 6.581], [2.934, 7.616, 5.449], [1.292, 8.655, 7.162], [7.976, 3.429, 14.237], [8.154, 0.487, 7.309], [1.854, 2.555, 6.222], [8.784, 9.358, 11.123], [3.267, 4.791, 9.66], [5.844, 2.544, 12.871], [3.317, 2.51, 12.267], [9.471, 7.399, 7.381], [2.998, 1.301, 16.365], [7.084, 4.106, 6.223], [7.57, 7.029, 11.908], [6.421, 3.639, 13.893], [5.096, 0.638, 11.273], [5.118, 7.328, 12.643], [10.009, 3.853, 5.968], [5.543, 4.683, 8.371], [2.591, 7.128, 11.926], [0.021, 6.893, 12.22], [7.819, 8.083, 10.706], [6.822, 4.121, 17.936], [3.833, 8.106, 12.061], [2.164, 1.002, 8.36], [6.173, 6.249, 12.1], [2.068, 5.464, 8.783], [6.472, 5.109, 13.173], [2.052, 0.261, 10.974], [3.643, 2.746, 16.77], [8.352, 6.4, 8.013], [6.032, 5.204, 6.897], [10.206, 9.215, 9.154], [8.777, 3.75, 22.775], [1.271, 10.611, 22.156], [9.265, 2.121, 20.81], [4.29, 4.289, 19.443], [8.946, 7.757, 14.183], [0.725, 6.884, 14.693], [2.714, 9.011, 22.604], [2.204, 8.489, 16.617], [3.491, 10.743, 17.517], [8.122, 9.078, 19.031], [9.356, 9.095, 24.419], [5.112, 3.958, 21.272], [1.302, 2.016, 24.081], [2.483, 1.975, 22.418], [2.634, 8.951, 18.631], [4.444, 6.174, 21.508], [0.01, 4.262, 17.181], [3.531, 3.793, 22.571], [8.088, 1.832, 22.57], [0.0, 0.454, 20.501], [1.393, 7.276, 18.716], [6.212, 5.167, 23.315], [5.345, 0.538, 21.527], [9.02, 0.552, 18.804], [9.168, 7.445, 22.534], [6.614, 8.158, 24.346], [5.339, 7.031, 23.394], [3.532, 6.568, 14.92], [9.282, 10.586, 22.28], [0.906, 3.967, 22.281], [1.383, 9.063, 24.235], [6.276, 2.464, 22.057], [3.632, 9.211, 13.27], [0.028, 7.337, 23.994], [1.125, 7.227, 22.296], [1.306, 2.046, 20.655], [5.383, 7.828, 20.407], [1.827, 5.518, 20.577], [1.294, 5.442, 24.304], [5.378, 0.453, 18.303], [6.176, 1.967, 17.127], [5.558, 3.871, 15.211], [7.896, 2.287, 18.432], [4.106, 2.006, 20.922], [8.121, 5.655, 22.536], [0.574, 9.274, 13.402], [0.239, 3.754, 20.376], [9.777, 8.902, 20.211], [0.48, 7.294, 20.411], [2.425, 5.588, 22.595], [-0.086, 3.799, 23.975], [2.199, 8.707, 20.672], [7.784, 8.954, 22.941], [9.298, 1.834, 24.263], [-0.247, 10.709, 17.136], [9.545, 5.765, 20.455], [9.272, 8.934, 17.327], [6.781, 10.748, 22.939], [2.896, 5.496, 18.755], [9.318, 5.625, 24.316], [9.114, 5.68, 17.193], [4.798, 8.803, 22.157], [6.831, 7.295, 21.922], [4.518, 9.73, 19.695], [3.344, 7.178, 23.656], [3.71, 0.435, 22.842], [9.27, 10.698, 15.36], [9.198, 3.784, 18.923], [7.909, 5.455, 19.054], [3.984, 7.3, 18.942], [7.021, 4.825, 20.708], [0.09, 10.684, 23.869], [4.696, 9.687, 14.672], [5.008, 6.692, 15.898], [3.635, 0.626, 14.956], [6.719, 6.689, 15.593], [9.765, 2.22, 14.588], [5.28, 3.632, 16.949], [4.942, 8.542, 16.011], [1.979, 0.304, 13.128], [6.275, 10.128, 14.235], [4.6, 5.398, 17.117], [1.778, 5.516, 16.877], [1.394, 1.24, 16.07], [1.306, 3.944, 18.704], [6.897, 9.48, 20.63], [6.766, 9.8, 17.642], [6.48, 1.439, 19.64], [9.512, 2.28, 16.965], [7.722, 9.088, 15.555], [-0.155, 4.208, 15.234], [8.638, 5.668, 14.984], [2.034, 6.932, 15.847], [1.058, 10.354, 18.732]]}, "run_times": ["melt and quench of 2 cells with the learned potential PET-MAD, 64 runs (166 atoms): 2,104 to 4,694 s each on 4 vCPUs (AMD EPYC, Intel Xeon).", "r²SCAN relaxation in VASP, 128 runs (166 atoms): 551 to 18,823 s each on 16 vCPUs (AMD EPYC, Intel Xeon).", "HSE06 single point in VASP, 4 runs (166 atoms): 1,430 to 2,333 s each on 16 vCPUs (AMD EPYC, Intel Xeon)."]}